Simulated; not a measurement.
{"formula": "ZrCo3Al2", "space_group": "P4/mmm", "property": "magnetic ground state among collinear orders", "method": {"name": "r²SCAN", "program": "dft", "known_error": "On metals of V to Ni other than oxides and halides in our tests, it told rightly whether a magnet has a net moment or is an antiferromagnet in 82 of 96, made strong magnets' net moments 14% too large on average, and gave moments to 13 of 22 that have no magnetic order. Its competing phases and elements may have used any of our builds. Put on one zero, their energies agreed within 0.13 meV per atom in nine of ten, but about one magnetic run in fifty ended in another state."}, "notes": ["The moments are spins alone, and a site's is that within a sphere whose radius is about 0.4 of its atom's shortest bond.", "A label such as Co1 counts that element's sites, in the structure's order.", "r²SCAN puts the magnetic metals Cr, Fe and Co too low in energy beside many of their compounds, so one that has been made can seem unstable, most of all where that element is among its competing phases.", "Plain r²SCAN's moments in the antiferromagnetic metals that we tested were about right where the measured ones are large, but 1 to 2 μB too high where those are about 2 μB or less. Plain r²SCAN also gives moments, small or large, to many metals that have no magnetic order."], "caution": "Some of these results are doubtful; see the notes after them.", "values": {"magnetic_order": "antiferromagnetic", "kind_of_order_is_decided_in_this_method": true, "net_moment_μB_per_formula_unit": 0.0, "site_moments_μB": {"Co1": [0.81, -0.81], "Co2": [1.14, -1.14]}, "list_of_orders": [{"order": "the ground state's order (spins opposed in none of the Co1–Co2 pairs at 2.79 Å, half of the Co1–Co1 pairs at 2.96 Å and none of the Co2–Co2 pairs at 3.44 Å)", "energy_meV_per_magnetic_atom": -12.9}, {"order": "spins opposed in all of the Co1–Co2 pairs at 2.79 Å, half of the Co1–Co1 pairs at 2.96 Å and none of the Co2–Co2 pairs at 3.44 Å", "energy_meV_per_magnetic_atom": -5.8}, {"order": "spins opposed in all of the Co1–Co2 pairs at 2.79 Å, none of the Co1–Co1 pairs at 2.96 Å and none of the Co2–Co2 pairs at 3.44 Å", "energy_meV_per_magnetic_atom": 0}]}, "structure": {"cell": {"a": 2.955, "c": 9.05}, "sites": [["Zr", "1a", 0, 0, 0], ["Co", "1d", 0.5, 0.5, 0.5], ["Co", "2h", 0.5, 0.5, 0.1895], ["Al", "2g", 0, 0, 0.3458]], "relaxed_in": "r²SCAN", "starting_structure": "a guess, made by putting other elements into a known structure and scaling its cell"}, "ground_state": {"method": "r²SCAN", "program": "dft", "energy_above_hull_meV_per_atom": 139}, "notes_on_the_results": {"notes": ["By their coarse meshes of k-points, the list's energies can be several meV off.", "Spins are parallel out to 2.81 Å, and opposed in half of the Co1–Co1 pairs at 2.95 Å and in half of the Co2–Co2 pairs at 2.95 Å. The spins form alternating (100) layers, 3.0 Å apart.", "This is the lowest state found from 14 collinear starts. The list's distances and energies, per Co, are from rougher runs with fewer k-points, on the structure relaxed from parallel spins. With the two compared states relaxed and with the full k-points, this state lies 21 meV per Co below the state that parallel spins led to. Some spins of a parallel start turned over by themselves, so there is no relaxed parallel state to compare with. The list leaves out further states, from +10.7 up.", "In its magnetic order, a distortion strains the crystal by up to 1.8%, which is averaged out in the structure that is given."]}}